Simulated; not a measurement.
{"formula": "Ce5Si4", "space_group": "P4_12_12", "property": "magnetic moments under pressure", "method": {"name": "r²SCAN, from cells of slightly less and more volume with the shape and atoms relaxed, at 0 K", "program": "dft", "known_error": "In our tests of r²SCAN on three strongly magnetic metals, the net moment's fall with pressure was within 12% of the measured one in two of them, but three times too small in YFe₂, and in 29 crystals whose d ln m/d ln V was 1 or more, another meta-GGA found no magnetic order in half, and typically differed by a factor of two in the rest."}, "notes": ["The remaining notes are on the crystal's structure and ground state.", "r²SCAN leaves the 4f electron of trivalent Ce at the Fermi level, which can make an insulator a metal. A partly filled 4f shell has several states in r²SCAN, and a calculation can end in one that is up to 0.1 eV per atom above the lowest.", "r²SCAN can give a metal moments that are too large, or that the real one lacks, and can choose the wrong order."], "caution": "Some of these results are doubtful; see the notes after them.", "values": {"log_moment_slope_with_log_volume": null, "hydrostatic_bulk_modulus_GPa": null}, "structure": {"cell": {"a": 7.927, "c": 15.023}, "sites": [["Ce", "4a", 0.1877, 0.1877, 0], ["Ce", "8b", 0.0094, 0.1295, 0.6254], ["Ce", "8b", 0.0072, 0.6301, 0.7034], ["Si", "8b", 0.0765, 0.2916, 0.8076], ["Si", "8b", 0.161, 0.795, 0.9459]], "relaxed_in": "r²SCAN", "starting_structure": "a calculated one from the Materials Project"}, "ground_state": {"method": "r²SCAN", "program": "dft", "energy_above_hull_meV_per_atom": 0, "magnetic_order": "ferromagnetic"}, "notes_on_the_results": {"notes": ["Under pressure the energy jumps in a strained cell, as it does where the electrons end in another state, so no slope is given.", "Its elastic constants didn't settle whether the structure is mechanically stable, and these results are for it with its symmetry kept."]}, "run_times": {"this_property": ["r²SCAN single point, with its SCF unconverged (36 atoms, 100 k-points, spin-polarised): 75 min on 16 vCPUs (Intel Xeon).", "r²SCAN single point (36 atoms, 100 k-points, spin-polarised): 27 min on one H100 GPU.", "r²SCAN relaxation, with its SCF unconverged (36 atoms, 100 k-points, spin-polarised): 56 min on 16 vCPUs (AMD EPYC).", "r²SCAN relaxation (36 atoms, 100 k-points, spin-polarised, 6 steps): 48 min on one H100 GPU.", "r²SCAN relaxation in a fixed cell, with its SCF unconverged, 3 runs (36 atoms, 100 k-points, spin-polarised): 19 to 30 min each on 16 vCPUs (Intel Xeon), summing to 76 min.", "r²SCAN relaxation in a fixed cell (36 atoms, 100 k-points, spin-polarised, 5 steps): 2.3 h on 32 vCPUs (Intel Xeon).", "Together these used 130 vCPU-hours and 76 min of an H100."]}}